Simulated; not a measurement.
{"formula": "TlCd3O4", "space_group": "Pmn2_1", "property": "orbital make-up of the electronic states", "method": {"name": "r²SCAN, with Löwdin's projections of the states", "program": "our DFT code", "known_error": "In our tests on 61 crystals, our DFT code and VASP agreed within 0.05 eV on a centre and 1 point on a share nine times in ten, but another choice of orbitals often changes a share by 10 to 60% of itself, and typically moves a centre by 0.1 eV, or by 0.3 for an early metal's d and 0.7 for a metal's p."}, "notes": ["Our DFT code projects the states on free atoms' orbitals, made orthogonal by Löwdin's method, and our own script averages over energy, so counts and shares are approximate.", "A shell's centre is the mean energy of the middle 80% of its filled states, over all its element's atoms, and its marks are the means around their 10% and 90% points. Its count includes its share of the bonds, so a formally empty shell has one too.", "What a shell has below the lowest energy that is counted, as in the 2s bands of N, O and F, is left out, so its count can be short.", "In our tests against measurement (in arXiv:1505.05245 and arXiv:2007.11150), r²SCAN put the d states of Zn and Cd 1.6 to 3.2 eV too high.", "Energies are from the Fermi level, and states are counted down to −12 eV, or −17 for Tl 6s and Cd 4d. A shell may have gaps between its marks, so its centre is a mean and needn't be a level. Weight in a distant band can pull a mark far out, and the centre too.", "Densities of states are of both spins, and are converged to about 5%, except beside narrow peaks and in dips. Those at the Fermi level are averaged over about 0.1 eV, so beside a steep edge they take in its tail.", "The rest of the states lies in shells that aren't named, such as most elements' outer s, or in no orbital, as between the atoms. Most metals' empty p shells aren't projected on, so their neighbours' counts and shares take in part of that weight.", "These states are calculated without spin–orbit coupling, which would split Tl 6p."], "structure": {"cell": {"a": 7.32, "b": 6.338, "c": 5.839}, "sites": [["Tl", "2a", 0, 0.1664, 0], ["Cd", "2a", 0, 0.8321, 0.4999], ["Cd", "4b", 0.2498, 0.3338, 0.4994], ["O", "2a", 0, 0.1657, 0.3884], ["O", "2a", 0, 0.828, 0.8806], ["O", "4b", 0.2467, 0.6645, 0.38]], "relaxed_in": "r²SCAN", "starting_structure": "a calculated one from the Alexandria database"}, "values": {"filled_shells": {"Tl 6s": {"electrons_per_atom": 1.2, "centre_eV": -5.87, "lower_mark_eV": -8.5, "upper_mark_eV": -0.4}, "Tl 6p": {"electrons_per_atom": 0.9, "centre_eV": -4.64, "lower_mark_eV": -8.0, "upper_mark_eV": -3.0}, "Cd 4d": {"electrons_per_atom": 9.9, "centre_eV": -8.4, "lower_mark_eV": -8.9, "upper_mark_eV": -6.9}, "O 2p": {"electrons_per_atom": 5.2, "centre_eV": -3.95, "lower_mark_eV": -7.4, "upper_mark_eV": -2.6}}, "states_at_the_fermi_level_per_eV_per_atom": 0.24, "mean_states_per_eV_per_atom_in_ranges_from_the_fermi_level": {"−1.5 to 0 eV": 0.08, "−0.3 to 0 eV": 0.16, "0 to 0.3 eV": 0.35, "0 to 1.5 eV": 0.1}, "shares_at_the_fermi_level_percent": {"O 2p": 45, "Tl 6s": 33, "Tl 6p": 2, "Cd 4d": 1, "the rest": 19}, "states_at_the_fermi_level_per_eV_per_atom_of_its_element": {"Tl 6s": 0.62, "Tl 6p": 0.043, "Cd 4d": 0.004, "O 2p": 0.21}}, "ground_state": {"method": "r²SCAN", "program": "our DFT code", "energy_above_hull_meV_per_atom": 101, "magnetic_order": "none"}, "notes_on_the_results": {"notes": ["Within 1.5 eV of the Fermi level the density of states, per eV and atom and averaged over about 0.1 eV, is highest (0.40) at +0.15 eV. It stays above half of that from −0.08 to +0.33 eV. Unaveraged, it is under 0.002, as in a gap or a very light band, from about +0.52 to +1.07 eV."]}, "run_times": {"this_property": ["Our DFT code, r²SCAN single point with density of states (16 atoms, 180 k-points, 1,089-point k-mesh for the density of states): 1.8 min on 16 vCPUs (Intel Xeon)."]}}